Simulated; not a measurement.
{"material": "amorphous InGaZnO₄", "defect": "Al in place of Ga", "method": "These results are calculated by density functional theory, in the hybrid HSE06 unless a key names another functional. The film is modelled by 6 periodic cells, with no surface, which were chosen from 8 for a low energy and a wide gap. First the learned potential PET-MAD-S 1.6 quenched them from the melt at about 60 K/ps, with springs to keep hot anions from pairing. r²SCAN then aged each by keeping whichever of over 100 local disturbances lowered it, and r²SCAN+rVV10 relaxed it to zero stress. Plain r²SCAN then relaxed its atoms once more. Each site is a random Ga atom of a cell. The film only relaxes about the defect, and isn't melted or annealed with it, so an impurity that was there during growth may be bonded otherwise. Our plane-wave PAW DFT code relaxed each charge at fixed volume and spin, first in r²SCAN (500 eV) from distorted starts and from the neighbouring charges' structures, and then in HSE06 (450 eV) from the best of those, at the k-point (¼, ¼, ¼), with Γ too for the band edges. Spin–orbit coupling and zero-point motion are left out. Charged cells have Kumagai and Oba's correction, and vertical levels that of Gake et al., both in our own code, with the film's dielectric constants from perturbation theory in r²SCAN, at Γ in one to three of its cells.", "known_error": "In our tests, mostly on vacancies, H and main-group guests in oxides and nitrides, a site's thermodynamic level in HSE06 moved by 0.05 eV in VASP at the same structures (root mean square), by 0.2 in a cell four times as large, and by 0.2 with 60% more starts, which moved a mean of six sites by 0.1. Most hardly moved, and a few by 1 eV or more. Those starts moved HSE06's vertical levels by 0.4 eV, and formation energies in both HSE06 and r²SCAN by 0.2, apart from two sites in Si₃N₄. Where we compared them, HSE06's gaps of such cells lay from about 1.5 eV under measured ones (SiO₂ and AlN) to about 1 over (Nb₂O₅), so whether a level near an edge is in a real film's gap isn't settled.", "check_against_measurements": "In HSE06, eleven vertical levels in amorphous oxides were 0.9 eV from measured absorption, photoemission and detrapping energies (root mean square), which misses our bar of 0.6, though an absorption also has the attraction that these leave out. The error in a change was 1.2 eV, against 2.1 for predicting none. HSE06's thermodynamic levels in two silicate glasses failed against redox potentials in melts: under 80% of pairs were in order, and changes were worse than predicting none. A melt compensates each charge and these cells don't, and the errors follow the defect's charge, by about 1 eV for each unit.", "definitions": "A level is the Fermi level at which two relaxed charges are equal in energy, whatever barrier lies between them. A vertical level keeps the atoms of its first charge, and has no attraction between electron and hole. Each method's edges are its own highest filled and lowest empty levels of the same cell with nothing added. They can be tail states, and they and the film's own traps can lie on the miscoordinated atoms that a fast quench leaves. U is the level at which a charge gains an electron less that at which it loses one. It is given only at sites where every carrier is on or beside the defect, and the spin on the Al changes in both steps with no bond between anions made or broken, so its mean needn't be the difference of the mean levels. A carrier counts as spread if under about half of it lies in a sphere of 15 atoms' volume. So small a cell can't hold a shallow, hydrogen-like state. A state with no unpaired electron is spin-restricted. Each method has its own state of each charge, which is the lowest that it found, except that one with a spread carrier has to be 0.7 eV lower to count, and one with a carrier trapped elsewhere 0.5 eV. Charges that weren't tried can be lower, as the film itself can trap further carriers. A bond is any contact within 0.45 Å of the covalent radii's sum that no third atom bridges at over 80°. Formation energies have the Fermi level at the method's own valence edge, and exchange atoms with fcc Al and α-Ga. They leave out what the glass itself gained, where undoing the defect shows a gain. If the Al held all the change, its formal valence would be the charge plus 3. An atom's spin or share is that in its Voronoi cell.", "charges_tried": ["+1", "0", "−1"], "site": "3 of 6", "place_angstrom": [5.36, 2.3, 10.32], "bonds_of_the_Ga_that_was_there_in_r2scan": "O at 1.85, O at 1.85, O at 1.85, O at 1.86 Å", "the_host_cells_atoms_by_number_of_bonds_in_r2scan": {"Ga": {"4": 9, "5": 6}, "In": {"5": 5, "6": 10}, "O": {"3": 24, "4": 36}, "Zn": {"4": 10, "5": 5}}, "structure_before_relaxing_made_from_the_r2scan_host": {"lattice_angstrom": [[11.193, -0.262, -0.136], [-0.263, 10.803, -0.078], [-0.131, -0.079, 10.673]], "positions_angstrom": {"Ga1": [0.13, 7.38, 0.63], "Ga2": [2.57, 9.74, 6.59], "Ga3": [3.86, 1.04, 4.49], "Ga4": [5.54, 6.13, 0.78], "Ga5": [6.96, 1.76, 7.5], "Ga6": [9.32, 9.32, 11.38], "Ga7": [7.17, 3.53, 2.09], "Ga8": [4.3, 9.15, 3.38], "Ga9": [9.48, 0.46, 6.67], "Ga10": [1.56, 3.1, 3.45], "Ga11": [9.74, 8.74, 3.86], "Ga12": [3.21, 8.13, 0.65], "Ga13": [6.94, 7.1, 3.56], "Ga14": [8.97, 8.47, 6.85], "In15": [2.09, 1.77, 6.79], "In16": [7.76, 2.2, 4.61], "In17": [4.68, 3.79, 7.03], "In18": [1.55, 6.71, 3.29], "In19": [4.29, 6.9, 5.77], "In20": [10.52, 3.91, 1.05], "In21": [4.56, 4.21, 3.6], "In22": [0.8, 10.43, 9.0], "In23": [10.08, 5.67, 8.34], "In24": [3.47, 1.12, 1.37], "In25": [7.38, 5.16, 6.05], "In26": [1.71, 4.87, 6.41], "In27": [4.36, 10.01, 8.98], "In28": [6.05, 9.75, 5.97], "In29": [10.47, 2.58, 8.89], "O30": [6.67, 5.79, 10.16], "O31": [5.87, 8.57, 9.52], "O32": [6.16, 5.68, 4.44], "O33": [0.9, 1.2, 2.87], "O34": [2.98, 0.22, 8.07], "O35": [9.38, 7.53, 10.98], "O36": [10.04, 7.03, 6.79], "O37": [8.85, 4.21, 4.88], "O38": [2.71, 8.86, 9.72], "O39": [5.22, -0.16, 4.45], "O40": [5.42, 5.82, 7.2], "O41": [2.51, 4.77, 2.8], "O42": [8.6, 4.72, 1.95], "O43": [3.66, 4.84, 5.39], "O44": [9.15, 9.92, 8.02], "O45": [8.77, 7.16, 3.83], "O46": [5.62, 4.69, 1.85], "O47": [3.22, 7.77, 4.12], "O48": [0.42, 6.83, 9.6], "O49": [-0.2, 3.56, 3.12], "O50": [3.35, 2.34, 3.22], "O51": [8.77, 1.85, 7.92], "O52": [-0.13, 6.12, 1.99], "O53": [9.45, 4.27, 9.84], "O54": [0.45, 5.91, 4.91], "O55": [8.03, 5.49, 7.95], "O56": [7.86, 10.2, 0.2], "O57": [9.86, 1.55, 5.19], "O58": [4.2, 8.91, 6.79], "O59": [9.37, 9.59, 5.44], "O60": [5.9, 2.95, 8.68], "O61": [3.92, 3.08, 0.32], "O62": [7.15, 2.77, 0.35], "O63": [11.04, 4.04, 7.35], "O64": [5.83, 8.32, 4.36], "O65": [7.58, 0.6, 5.98], "O66": [0.3, 1.29, 7.91], "O67": [6.65, 3.17, 6.26], "O68": [9.58, 9.92, 2.47], "O69": [3.78, 6.37, 0.36], "O70": [10.19, 1.86, 0.18], "O71": [6.25, 0.13, 8.1], "O72": [2.97, 10.47, 2.74], "O73": [1.63, 8.0, 1.54], "O74": [8.46, 1.89, 2.61], "O75": [1.28, 3.08, 5.32], "O76": [-0.26, 9.97, 10.75], "O77": [1.03, 9.05, 7.35], "O78": [1.89, 1.07, 10.51], "O79": [2.33, 6.77, 6.89], "O80": [4.07, 2.02, 6.03], "O81": [2.71, 3.54, 7.93], "O82": [0.37, 8.59, 4.12], "O83": [4.63, 8.82, 1.57], "O84": [7.16, 8.22, 7.02], "O85": [6.14, 2.79, 3.45], "O86": [6.78, 7.31, 1.72], "O87": [5.08, 0.62, 0.07], "O88": [1.14, 3.99, 0.0], "O89": [2.34, 0.1, 5.33], "Zn90": [9.83, 5.36, 3.58], "Zn91": [2.28, 2.82, 9.67], "Zn92": [7.39, 9.79, 8.87], "Zn93": [10.49, 3.36, 5.53], "Zn94": [0.44, 1.03, 1.0], "Zn95": [2.74, 4.76, 0.84], "Zn96": [8.29, 6.26, 0.84], "Zn97": [6.44, 6.92, 8.48], "Zn98": [6.34, 9.05, 0.74], "Zn99": [7.48, 4.16, 9.4], "Zn100": [1.2, 10.24, 3.52], "Zn101": [8.39, 1.27, 0.77], "Zn102": [10.22, 1.29, 3.25], "Zn103": [0.48, 7.66, 5.94], "Zn104": [1.86, 7.53, 8.55], "Al105": [5.36, 2.3, 10.32]}}, "gap_in_hse06_ev": 2.7, "gap_in_r2scan_ev": 1.5, "levels": [{"charges": "+1/0", "above_valence_edge_in_hse06_ev": 0.18, "below_conduction_edge_in_hse06_ev": 2.52, "above_valence_edge_in_r2scan_ev": -0.09, "notes_on_hse06": ["Here the spin changes on the atoms beside the Al, and hardly on the Al itself."]}, {"charges": "0/−1", "above_valence_edge_in_hse06_ev": null, "below_conduction_edge_in_hse06_ev": null, "notes_on_hse06": ["Here there is no value, as a carrier is spread over the cell at charge −1."]}], "vertical_levels": [{"from_charge": "+1", "to_charge": "0", "above_valence_edge_in_hse06_ev": 1.95, "below_conduction_edge_in_hse06_ev": 0.75}], "states_in_hse06": [{"charge": "+1", "unpaired_electrons": 1, "carriers": "on or beside the defect", "lowest_of_the_charges_tried_at_fermi_levels": "below 0.18 eV", "formation_energy_in_r2scan_ev": -2.76, "correction_included_in_hse06_ev": 0.07, "bonds_of_the_added_Al": "O at 1.75, O at 1.76, O at 1.77, O at 1.80 Å", "atoms_with_most_spin": [{"atom": "O61", "spin": 0.5, "from_the_added_atom_angstrom": 1.8, "bonds": "Al at 1.80, Zn at 2.16, In at 2.45 Å"}, {"atom": "O46", "spin": 0.45, "from_the_added_atom_angstrom": 2.9, "bonds": "Ga at 1.84, Ga at 2.11, In at 2.19 Å"}], "other_minima": [{"uncorrected_energy_over_this_in_hse06_ev": -0.35, "unpaired_electrons": 1, "carriers": "some trapped elsewhere in the film"}, {"uncorrected_energy_over_this_in_hse06_ev": -0.35, "unpaired_electrons": 1, "carriers": "some trapped elsewhere in the film"}], "unpaired_electrons_tried_in_either_method": [1], "starts": {"HSE06": 3, "r²SCAN": 14}, "largest_force_ev_per_angstrom": 0.025, "relaxed_positions_of_atoms_that_moved_over_0.15_angstrom": {"Ga9": [9.26, 0.4, 6.53], "In22": [0.99, 10.48, 9.11], "In24": [3.62, 1.11, 1.46], "O32": [6.2, 5.57, 4.3], "O46": [5.48, 4.54, 1.68], "O59": [9.2, 9.55, 5.36], "O61": [4.18, 3.25, 0.41], "O66": [0.65, 1.54, 8.29], "O78": [2.07, 1.15, 10.66], "Zn91": [2.11, 2.81, 9.6]}}, {"charge": "0", "unpaired_electrons": 0, "lowest_of_the_charges_tried_at_fermi_levels": "above 0.18 eV", "formation_energy_in_r2scan_ev": -2.85, "bonds_of_the_added_Al": "O at 1.76, O at 1.76, O at 1.77, O at 1.78 Å", "unpaired_electrons_tried_in_either_method": [0], "starts": {"HSE06": 2, "r²SCAN": 8}, "largest_force_ev_per_angstrom": 0.029, "relaxed_positions_of_atoms_that_moved_over_0.15_angstrom": {"Ga9": [9.33, 0.4, 6.58], "O64": [5.92, 8.44, 4.24], "O66": [0.44, 1.36, 8.06]}}, {"charge": "−1", "unpaired_electrons": 1, "carriers": "some spread over the cell", "bonds_of_the_added_Al": "O at 1.76, O at 1.76, O at 1.77, O at 1.77 Å", "atoms_with_most_spin": [{"atom": "In29", "spin": 0.03, "from_the_added_atom_angstrom": 5.3, "bonds": "O at 2.07, O at 2.13, O at 2.16, O at 2.19, O at 2.22 Å"}], "unpaired_electrons_tried_in_either_method": [1], "starts": {"HSE06": 2, "r²SCAN": 13}, "largest_force_ev_per_angstrom": 0.01, "relaxed_positions_of_atoms_that_moved_over_0.15_angstrom": {"O32": [6.09, 5.83, 4.51], "O64": [6.02, 8.55, 4.14], "O84": [7.12, 8.12, 6.9]}}]}